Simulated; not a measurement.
{"formula": "Sc5HfRh6", "space_group": "Cmmm", "property": "Bader charges", "method": {"name": "r²SCAN, with Bader's analysis of the density", "program": "our DFT code", "known_error": "In our tests on over 100 crystals, our DFT code's and VASP's mean charges of an element differed by 0.01 e in the median, and by about 0.3 e at most, in perchlorates, where our DFT code's match a calculation with all the electrons."}, "notes": ["A Bader charge is not an oxidation state: in a salt it's usually smaller, and in an alloy it also counts how the atoms share the space.", "Our own script averages the atoms' charges, and gives any maximum of the density on a bond between two like atoms of a non-metal or metalloid to those atoms.", "Electrons between the atoms, as in an electride, count as an atom's unless the density has a maximum there.", "The values leave out spin–orbit coupling."], "values": {"mean_charges_e": {"Sc": 1.58, "Hf": 1.63, "Rh": -1.59}, "mean_basin_volumes_Å3": {"Sc": 10.1, "Hf": 13.1, "Rh": 22.8}}, "structure": {"cell": {"a": 4.549, "b": 13.646, "c": 6.456}, "sites": [["Sc", "2a", 0, 0, 0], ["Sc", "4i", 0, 0.3332, 0], ["Sc", "4j", 0, 0.3316, 0.5], ["Hf", "2d", 0, 0, 0.5], ["Rh", "4l", 0, 0.5, 0.2542], ["Rh", "8n", 0, 0.1648, 0.2509]], "relaxed_in": "r²SCAN", "starting_structure": "a calculated one from the Alexandria database"}, "ground_state": {"method": "r²SCAN", "program": "our DFT code", "energy_above_hull_meV_per_atom": 0, "magnetic_order": "none"}, "run_times": {"this_property": ["Our DFT code, r²SCAN single point with Bader charges (12 atoms, 432 k-points): 49 s on 4 vCPUs (AMD EPYC)."]}}